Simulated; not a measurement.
{"formula": "Sr2VO(PO4)2", "space_group": "Cc", "property": "effective masses", "method": {"name": "r²SCAN+U without spin–orbit coupling or phonons, as the bare bands' conductivity masses, averaged over each edge's carriers at 300 K", "program": "The DFT code and BoltzTraP2 26.3.1"}, "notes": ["A carrier's mass is the harmonic mean over directions.", "The distance to the next band is the least at one k-point, among the states within 0.1 eV of the edge.", "A density-of-states mass is that of one band with both spins which would hold as many carriers.", "The moments are held in their order, which a real crystal may have lost at 300 K. Another order, even of nearly the same energy, can halve or double a heavy mass.", "Values are capped at 50 mₑ. A heavier mass is only rough, and the interpolation's noise can make it far too light.", "These masses can depend strongly on the U, and with the same U two codes differed by a quarter in one of our tests. Real carriers in such a crystal may hop as small polarons, which are left out.", "Coordinates of k are in the reciprocal axes of the conventional cell.", "The remaining notes are on the crystal's structure and ground state.", "r²SCAN+U can choose the wrong magnetic order, or give one to a crystal that really has none.", "A U can give moments to a compound with one d electron that really has none, as it does the metal SrVO₃, and VO₂, whose ions really pair."], "caution": "Some of these results are doubtful; see the notes after them.", "values": {"electron_mass_mₑ": 2.9, "electron_masses_by_direction_mₑ": {"along [101]": 0.97, "at 6° from [10−1]": "over 50", "along b": "over 50"}, "electron_density_of_states_mass_mₑ": 5.9, "effective_density_of_conduction_states_at_300_K_per_cm3": 3.6e+20, "conduction_bottom_at": "Γ", "distance_to_the_next_conduction_band_of_its_spin_eV": 0.03, "distance_to_the_conduction_bottom_of_the_other_spin_eV": 0.82, "hole_mass_mₑ": 6.5, "hole_masses_by_direction_mₑ": {"along [10−1]": 2.3, "along b": "over 50", "at 6° from [101]": "over 50"}, "hole_density_of_states_mass_mₑ": 9.1, "effective_density_of_valence_states_at_300_K_per_cm3": 6.9e+20, "valence_top_at": "near k = (0.28, 0, 0.24)", "distance_to_the_next_valence_band_of_its_spin_eV": 0.02, "distance_to_the_valence_top_of_the_other_spin_eV": 0.96}, "structure": {"cell": {"a": 7.361, "b": 15.831, "c": 6.732, "beta": 120.66}, "sites": [["Sr", "4a", 0, 0.042, 0], ["Sr", "4a", 0.0019, 0.3756, 0.4988], ["V", "4a", 0.2283, 0.2453, 0.2283], ["P", "4a", 0.0019, 0.1638, 0.5028], ["P", "4a", 0.0027, 0.4221, 0.0016], ["O", "4a", 0.0033, 0.2095, 0.0089], ["O", "4a", 0.1093, 0.1075, 0.7177], ["O", "4a", 0.1265, 0.3629, 0.217], ["O", "4a", 0.1607, 0.2227, 0.4806], ["O", "4a", 0.1652, 0.4765, 0.9871], ["O", "4a", 0.3389, 0.0251, 0.518], ["O", "4a", 0.3468, 0.275, 0.0242], ["O", "4a", 0.3824, 0.1365, 0.285], ["O", "4a", 0.3921, 0.3927, 0.7886]], "relaxed_in": "r²SCAN+U (U = 1 eV on V)", "starting_structure": "a calculated one from the Materials Project"}, "ground_state": {"method": "r²SCAN+U", "program": "dft", "energy_above_hull_meV_per_atom": 0, "magnetic_order": "ferromagnetic", "kind_of_order_is_decided_in_this_method": false}, "notes_on_the_results": {"notes": ["Electrons, whose edge lies at Γ: 0.97 mₑ along [101], 170 at 6° from [10−1] and 290 along b, with a harmonic mean of 2.88. Their density-of-states mass, that of one band with both spins which would hold as many carriers as all their valleys do, is 5.86 mₑ. At the edge's own wavevector, the next band of its spin lies 0.09 eV higher. Among the states within 0.1 eV of the edge, that vertical distance falls to about 0.03 eV. The other spin's edge lies about 0.82 eV higher.", "The valence band comes within 0.02 eV of its top at Γ too.", "Holes, whose edge lies at a point near k = (0.28, 0, 0.24): 2.30 mₑ along [10−1], 55 along b and 160 at 6° from [101], with a harmonic mean of 6.53. Their band comes within 0.02 eV of that edge at Γ, where the gap counts as direct. Their density-of-states mass, that of one band with both spins which would hold as many carriers as all their valleys do, is 9.12 mₑ. At the edge's own wavevector, the next band of its spin lies 0.25 eV lower. Among the states within 0.1 eV of the edge, that vertical distance falls to about 0.02 eV. The other spin's edge lies about 0.96 eV lower.", "The gap of these bands, 1.41 eV, is well under HSE06's, 2.96, but HSE06 can overstate the gaps of such compounds, so either may be the nearer.", "The remaining notes are on the crystal's structure and ground state.", "The magnetic order is undecided, since the lowest states are too close to rank with confidence.", "The gap depends on the order: in r²SCAN+U and on the same k-points, another state, with opposed spins and no net moment, has a gap that is 0.11 eV wider."], "on_the_method": {"known_error": "We have no test on magnets or on bands as narrow as its holes', whose masses depend strongly on the functional and the U, and whose real carriers often hop as small polarons."}}, "run_times": {"this_property": ["r²SCAN+U single point with band energies, 7 runs (28 atoms, 128 k-points, spin-polarised): from 45 s (bands at 5 k-points) to 3.2 min (bands at 320 k-points) on 16 vCPUs (AMD EPYC), summing to 14 min.", "BoltzTraP2, band interpolation and Boltzmann transport (28 atoms, 4 bands, 584 irreducible k-points): 19 s on 4 vCPUs (Intel Xeon).", "Together these used 3.7 vCPU-hours."]}}